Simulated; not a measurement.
{"property": "how strain changes a hop's barrier", "host": "zinc-blende ZnS", "formula": "ZnS", "defect": "Cu on a site of Zn paired with a vacancy of Zn", "symbol": "Cu_Zn–v_Zn", "method": "Plane-wave PAW DFT, in a supercell of 256 sites with one k-point away from Γ, Gaussian smearing of 0.01 eV and no symmetry, at 0 K and without vibrations, dispersion or spin–orbit coupling. The starts are the lowest form and the highest saddle of the lowest path for long-range travel that a search with elastic bands had found in r²SCAN, without strain and with an older build. That path keeps the vacancy within 5.3 Å of the guest. r²SCAN relaxed the atoms to 0.005 eV/Å without strain, and to 0.01 at each strain of the series. The saddle, to twice those forces, came from a minimum-mode search that tested its curvature and order once but not its ends, and was mostly followed by relaxations across that mode and our own Newton steps along it. HSE06 and PBEsol each moved the atoms again, without strain. Each method has its own lattice and elastic constants, and its cutoff's middle is 450 eV in r²SCAN, 390 eV in HSE06 and 390 eV in PBEsol. Each relaxed cell was searched for lower electronic states. A strained one starts from the unstrained structure and magnetic order, so another form may come lower under strain. Dipoles come from the stress less the perfect supercell's, averaged over the defect's own symmetry. Charged formation energies have Kumagai and Oba's correction, with r²SCAN's static permittivity and its slope in the strain. Their dipoles take the band edge's own slope, in place of the program's estimated offset. A barrier is a plain difference of energies.", "known_error": "This kind missed its check against measurements. The main methods missed five measured migration volumes, all small, by 93% of their mean size on average. Only one was in a host with a gap, germanium, where r²SCAN has the right sign but over twice the size. No saddle's anisotropy was checked. A migration volume can depend on the supercell's size, mostly in oxides and Ge. In r²SCAN a larger supercell changed 13 of 77 migration volumes by over 10% and 0.5 Å³, with a median of 19% among those. Ten of them were among the 32 in oxides, and two among the five in Ge.", "definitions": "Strain and stress are positive in tension. The conventional cell's a lies along x and its b in the plane of x and y, and tensors are listed as xx, yy, zz, yz, xz and xy. The elastic dipole is minus the formation energy's slope in the strain, with the atoms' chemical potentials fixed. The relaxation volume is that energy's slope in the pressure, where 1 Å³ is 6.24 meV/GPa. It's the crystal's change of volume at a fixed number of sites. An atom's listed neighbours are only its nearest, and may leave out bonds that are over about a tenth longer. So these volumes and the series leave out the new site that a vacancy's atom may take elsewhere, which its formation volume and enthalpy would include. A charged defect's values depend on where its electrons go, and have the Fermi level tied to the valence band's top unless they name the conduction band. Where a strain splits either edge, dipoles and slopes take its mean. The barrier is the saddle's energy over the lowest form's, which needn't lie beside it, and leaves out the defect's formation. The migration dipole is the saddle's less the mean over the lowest form's orientations, and a positive migration volume means that pressure raises the barrier. Under biaxial strain the crystal is a film on the named plane with a free face, and under uniaxial stress a bar along the named direction with free sides, both by linear elasticity. Slopes are for the printed orientation under each equivalent plane or direction. The series takes at each sign the one that lowers the energy most, as if the defect could turn, and does so for the form and the saddle separately, so it gives the easiest copy of this hop, which needn't be enough for long-range travel. The barrier's slopes hold only while a strain splits the lowest form's orientations by less than kT.", "notes": ["The guest and the vacancy have formal charges of one sign, so the pair may not stay together.", "This charge needn't be the stable one at a given Fermi level.", "The series changes the barrier by more than the margin at which the search met another saddle on this path. No such rival was strained, so at the larger strains this needn't be the barrier to travel.", "In r²SCAN the correction for the charge's images gives +5 Å³ of the relaxation volume of the lowest form, which is less sure for that.", "In r²SCAN the correction for the charge's images gives +5 Å³ of the relaxation volume of the saddle, which is less sure for that."], "host_crystal": {"space_group": "F-43m", "a_b_c_Å": {"r²SCAN": [5.39, 5.39, 5.39], "HSE06": [5.425, 5.425, 5.425], "PBEsol": [5.357, 5.357, 5.357]}, "volume_per_atom_Å3": {"r²SCAN": 19.58, "HSE06": 19.96, "PBEsol": 19.21}, "bulk_modulus_GPa": {"r²SCAN": 79, "HSE06": 75, "PBEsol": 79}, "elastic_constants_in_r²SCAN_GPa": {"C11": 107, "C12": 64, "C44": 50}, "band_gap_eV": {"r²SCAN": 2.71, "HSE06": 3.28, "PBEsol": 2.09}, "gap_under_pressure_meV_per_GPa": {"r²SCAN": 58.5, "HSE06": 63.2, "PBEsol": 54.6}}, "lowest_form": {"charge": -3, "net_spin_μB": 0, "structure_in_r²SCAN": {"point_group_within_0.04_Å": "m", "in_words": "One Cu has 4 S at 2.25 to 2.33 Å, and lies on a site of Zn, which in the perfect crystal has 4 neighbours at a mean 2.33 Å. A site of Zn, which in the perfect crystal has 4 neighbours at a mean 2.33 Å, is empty, with 4 S at 2.23 to 2.26 Å from its middle.", "nearest_atoms_Å": ["Cu 1.32 -1.32 -0.03", "S -0.02 0.02 -1.23", "S -2.63 2.63 -1.27", "S -2.63 0.02 1.33", "S -0.02 2.63 1.33", "S 2.70 -2.70 -1.29", "S 0.05 -2.69 1.36", "S 2.69 -0.05 1.36"]}, "Bader_charges_and_volumes_in_r²SCAN": "Cu +0.52 e and 14.1 Å³; the perfect host's S -0.97 e and 26.1 Å³; the perfect host's Zn +0.97 e and 13.1 Å³", "elastic_dipole_eV": {"r²SCAN": [-5.4, -5.4, -5.4, 0.0, 0.0, 0.0], "HSE06": [-3.7, -3.7, -3.6, 0.0, 0.0, 0.0], "PBEsol": [-6.8, -6.8, -6.7, 0.1, -0.1, 0.1]}, "relaxation_volume_Å3": {"r²SCAN": -11.0, "HSE06": -7.9, "PBEsol": -13.8}, "relaxation_volume_with_the_Fermi_level_at_the_conduction_band_Å3": {"r²SCAN": -39.1, "HSE06": -38.3, "PBEsol": -40.0}}, "saddle": {"charge": -3, "net_spin_μB": 0, "structure_in_r²SCAN": {"point_group_within_0.04_Å": "m", "in_words": "One Cu has 4 S at 2.24 to 2.30 Å, and lies on a site of Zn, which in the perfect crystal has 4 neighbours at a mean 2.33 Å. One Zn lies between the sites, with 1 S at 2.17 Å. A site of Zn, which in the perfect crystal has 4 neighbours at a mean 2.33 Å, is empty, with 3 S at 2.24 to 2.28 Å and 1 S at 2.51 Å from its middle. A second has the same distances.", "nearest_atoms_Å": ["Zn -0.38 1.10 -0.38", "Cu 1.07 -2.22 1.07", "S -0.29 -1.06 -0.29", "S 2.29 -0.74 -2.98", "S -2.98 -0.74 2.29", "S 2.20 1.91 -0.32", "S -0.32 1.91 2.20", "S -0.38 1.92 -2.90", "S 2.34 -0.83 2.34", "S -2.90 1.92 -0.38", "S 2.37 -3.51 -0.33", "S -0.33 -3.51 2.37"]}, "Bader_charges_and_volumes_in_r²SCAN": "Cu +0.53 e and 13.8 Å³; Zn +0.99 e and 13.0 Å³", "elastic_dipole_eV": {"r²SCAN": [-7.6, -2.6, -7.6, 0.0, 1.4, 0.0], "HSE06": [-6.0, -1.0, -6.0, 0.0, 1.4, 0.0], "PBEsol": [-8.9, -4.0, -8.9, 0.0, 1.5, 0.0]}, "relaxation_volume_Å3": {"r²SCAN": -12.1, "HSE06": -9.3, "PBEsol": -14.7}, "relaxation_volume_with_the_Fermi_level_at_the_conduction_band_Å3": {"r²SCAN": -40.2, "HSE06": -39.6, "PBEsol": -41.0}}, "hop": {"largest_moves_between_its_ends": "Zn by (-2.5, 0.0, 2.5) Å", "barrier_eV": {"r²SCAN": 1.19, "HSE06": 1.21, "PBEsol": 1.15}, "migration_dipole_eV": {"r²SCAN": [-2.2, 2.8, -2.2, 0.0, 1.4, 0.0], "HSE06": [-2.3, 2.8, -2.3, 0.0, 1.4, 0.0], "PBEsol": [-2.1, 2.8, -2.1, 0.0, 1.5, 0.0]}, "migration_volume_Å3": {"r²SCAN": -1.1, "HSE06": -1.3, "PBEsol": -0.9}, "slopes_of_the_barrier": {"meV_per_%_of_biaxial_strain": {"(0 0 1), (1 0 0)": {"r²SCAN": -32, "HSE06": -32, "PBEsol": -32}, "(0 1 0)": {"r²SCAN": 78, "HSE06": 79, "PBEsol": 75}}, "meV_per_%_of_strain_under_uniaxial_stress": {"[1 1 0], [1 -1 0], [0 1 1], [0 1 -1]": {"r²SCAN": -17, "HSE06": -16, "PBEsol": -16}, "[1 0 -1]": {"r²SCAN": 54, "HSE06": 54, "PBEsol": 53}, "[1 0 1]": {"r²SCAN": 26, "HSE06": 27, "PBEsol": 24}}}, "classical_rates_with_an_assumed_prefactor_of_1e13_per_s": {"at_400_°C": {"log10_of_hops_per_s": {"r²SCAN": 4.1, "HSE06": 4.0, "PBEsol": 4.4}, "factor_at_1_GPa_of_pressure": {"r²SCAN": 1.1, "HSE06": 1.2, "PBEsol": 1.1}, "range_of_the_methods_in_decades": 0.4}}}, "agreement_of_the_methods": "Each of the defect's volumes and slopes has 3 methods. Of the 10 that aren't close to zero, they agree on every sign, and their range is a median 5% of the largest size.", "series_in_r²SCAN": {"hydrostatic_pressure": {"volume_change_%": [-1.5, 0.0, 1.5], "pressure_GPa": [1.22, 0.0, -1.14], "lowest_form": {"mean_distance_from_Cu_to_its_4_nearest_S_Å": [2.293, 2.305, 2.317], "mean_distance_from_an_empty_site_of_Zn_to_its_neighbours_Å": [2.21, 2.251, 2.296]}, "saddle": {"mean_distance_from_Cu_to_its_4_nearest_S_Å": [2.269, 2.281, 2.294], "mean_distance_from_an_empty_site_of_Zn_to_its_neighbours_less_any_that_has_left_its_site_Å": [2.295, 2.322, 2.35]}, "barrier_eV": [1.181, 1.19, 1.197]}, "biaxial_strain_on_(0 0 1)_unless_another_is_named": {"strain_%": [-2.0, -1.0, 0.0, 1.0, 2.0], "stress_GPa": [-2.03, -0.98, 0.0, 0.92, 1.78], "volume_change_per_unit_strain": 0.8, "lowest_form": {"plane": ["(0 0 1)", "(0 0 1)", null, "(0 1 0)", "(0 1 0)"], "mean_distance_from_Cu_to_its_4_nearest_S_Å": [2.295, 2.3, 2.305, 2.312, 2.32], "mean_distance_from_an_empty_site_of_Zn_to_its_neighbours_Å": [2.211, 2.231, 2.251, 2.276, 2.298]}, "saddle": {"plane": ["(0 1 0)", "(0 1 0)", null, "(0 0 1)", "(0 0 1)"], "mean_distance_from_Cu_to_its_4_nearest_S_Å": [2.269, 2.275, 2.281, 2.289, 2.296], "mean_distance_from_an_empty_site_of_Zn_to_its_neighbours_less_any_that_has_left_its_site_Å": [2.294, 2.308, 2.322, 2.337, 2.355]}, "barrier_eV": [1.033, 1.112, 1.19, 1.151, 1.099]}, "uniaxial_stress_along_[1 1 0]_unless_another_is_named": {"strain_%": [-1.0, 0.0, 1.0], "stress_GPa": [-0.99, 0.0, 0.96], "volume_change_per_unit_strain": 0.41, "lowest_form": {"direction": ["[1 1 0]", null, "[1 0 -1]"], "mean_distance_from_Cu_to_its_4_nearest_S_Å": [2.302, 2.305, 2.308], "mean_distance_from_an_empty_site_of_Zn_to_its_neighbours_Å": [2.241, 2.251, 2.264]}, "saddle": {"direction": ["[1 0 -1]", null, "[1 -1 0]"], "mean_distance_from_Cu_to_its_4_nearest_S_Å": [2.278, 2.281, 2.285], "mean_distance_from_an_empty_site_of_Zn_to_its_neighbours_less_any_that_has_left_its_site_Å": [2.313, 2.322, 2.33]}, "barrier_eV": [1.136, 1.19, 1.172]}}, "run_times": ["r²SCAN relaxation and search for lower states of the perfect supercell, in the DFT code (256 atoms): 191 s on 32 vCPUs (AMD EPYC).", "r²SCAN relaxation and search for lower states, in the DFT code (255 atoms): 459 s on 32 vCPUs (AMD EPYC 9755).", "r²SCAN relaxations and searches for lower states under strain of the perfect supercell, in the DFT code, 6 runs (256 atoms): 303 to 923 s each on 32 vCPUs (AMD EPYC, Intel Xeon).", "r²SCAN relaxations and searches for lower states under strain, in the DFT code (255 atoms): 2,759 s on 32 vCPUs (AMD EPYC 9755).", "r²SCAN saddle search and search for lower states, in the DFT code (255 atoms): 1,270 s on 32 vCPUs (AMD EPYC 9755).", "r²SCAN saddle searches and searches for lower states under strain, in the DFT code (255 atoms): 2,788 s on 32 vCPUs (AMD EPYC 9755).", "HSE06 relaxation and search for lower states of the perfect supercell, in the DFT code (256 atoms): 50 s on one H200.", "HSE06 relaxation and search for lower states, in the DFT code (255 atoms): 66 s on one H100.", "HSE06 saddle search and search for lower states, in the DFT code (255 atoms): 70 s on one H100.", "PBEsol relaxation and search for lower states of the perfect supercell, in the DFT code (256 atoms): 278 s on 16 vCPUs (Intel Xeon).", "PBEsol relaxation and search for lower states, in the DFT code (255 atoms): 299 s on 16 vCPUs (Intel Xeon 6975P-C).", "PBEsol saddle search and search for lower states, in the DFT code (255 atoms): 298 s on 16 vCPUs (Intel Xeon 6975P-C)."]}